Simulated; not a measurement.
{"formula": "C24H22N8O8Zn", "space_group": "P-1", "property": "spin–orbit splittings at the band edges", "method": {"name": "r²SCAN with spin–orbit coupling", "program": "dft", "known_error": "In our tests on 11 semiconductors with no atom heavier than tellurium, r²SCAN's split-off energies were typically 5% under the measured ones (in Carrier and Wei, arXiv:cond-mat/0403409), while its gaps are usually too narrow, and its spin splittings have had only one test against measurement (Sakano et al., arXiv:1205.3005)."}, "notes": ["The bands, and so the gap, were made self-consistent with spin–orbit coupling, with no atom moved.", "The crystal has an inversion, which with time reversal keeps every level twofold, so no band's spins are split.", "Coordinates of k are in the reciprocal axes of the conventional cell.", "The remaining notes are on the crystal's structure and ground state.", "In a crystal of molecules, the gap in r²SCAN+rVV10 was typically 35 to 45% narrower than by G₀W₀ in our tests."], "structure": {"cell": {"a": 7.269, "b": 8.647, "c": 9.72, "alpha": 96.5, "beta": 103.41, "gamma": 93.52}, "sites": [["Zn", "1a", 0, 0, 0], ["C", "2i", 0.0657, 0.8746, 0.2828], ["C", "2i", 0.1003, 0.6956, 0.0992], ["C", "2i", 0.1172, 0.7718, 0.3812], ["C", "2i", 0.1539, 0.5858, 0.1898], ["C", "2i", 0.1635, 0.6233, 0.3351], ["C", "2i", 0.2222, 0.511, 0.4332], ["C", "2i", 0.3066, 0.4162, 0.6373], ["C", "2i", 0.3141, 0.304, 0.5214], ["C", "2i", 0.3535, 0.3854, 0.7781], ["C", "2i", 0.3693, 0.1558, 0.5457], ["C", "2i", 0.408, 0.2376, 0.8001], ["C", "2i", 0.4159, 0.1249, 0.6858], ["O", "2i", 0.131, 0.7987, 0.7398], ["O", "2i", 0.1952, 0.1738, 0.1385], ["O", "2i", 0.263, 0.9398, 0.9428], ["O", "2i", 0.4227, 0.7749, 0.8443], ["N", "2i", 0.0578, 0.8383, 0.1439], ["N", "2i", 0.2466, 0.5453, 0.577], ["N", "2i", 0.2612, 0.3665, 0.3958], ["N", "2i", 0.2728, 0.8381, 0.8421], ["H", "2i", 0.0294, 0.9908, 0.3146], ["H", "2i", 0.0911, 0.6698, -0.014], ["H", "2i", 0.1207, 0.8089, 0.4921], ["H", "2i", 0.1917, 0.4734, 0.1492], ["H", "2i", 0.2062, 0.2392, 0.2314], ["H", "2i", 0.2197, 0.6462, 0.6319], ["H", "2i", 0.3239, 0.1699, 0.1264], ["H", "2i", 0.3492, 0.4731, 0.866], ["H", "2i", 0.3755, 0.0693, 0.4576], ["H", "2i", 0.4471, 0.2075, 0.9076], ["H", "2i", 0.4625, 0.0118, 0.7091]], "relaxed_in": "r²SCAN+rVV10", "starting_structure": "a measured one from the Crystallography Open Database"}, "values": {"r²SCAN_gap_without_the_coupling_eV": 2.53, "r²SCAN_gap_with_the_coupling_eV": 2.53, "valence_top_at": "zone-boundary point k = (0.5, 0, 0)", "conduction_bottom_at": "zone-boundary point k = (0.5, 0, −0.5)", "valence_spin_splitting_meV": 0, "valence_spin_splitting_coefficient_α_eV_Å": 0, "conduction_spin_splitting_meV": 0, "conduction_spin_splitting_coefficient_α_eV_Å": 0}, "ground_state": {"method": "r²SCAN+rVV10", "program": "dft", "energy_above_hull_meV_per_atom": 301, "magnetic_order": "none"}, "notes_on_the_results": {"notes": ["Without the coupling, neither edge is a threefold level that lies clear of the other bands, so no split-off energy is given.", "The remaining notes are on the crystal's structure and ground state.", "Its volume ends 5% smaller than in the measured structure from which it began. The calculation leaves out thermal and zero-point expansion."]}, "run_times": {"this_property": ["r²SCAN single point, 2 runs (63 atoms): 8 s (18 k-points) and 26 s (72 k-points) on 16 vCPUs.", "r²SCAN single point with band energies, 2 runs (63 atoms, 18 k-points): 13 s (bands at 29 k-points) and 26 s (bands at 81 k-points) on 16 vCPUs (AMD EPYC).", "r²SCAN+SOC single point with band energies (63 atoms, 18 k-points, with a search for the band edges over many further k-points): 28 s on 16 vCPUs (AMD EPYC).", "Together these used 27 vCPU-minutes."]}}